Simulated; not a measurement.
{"material": "amorphous B₆₁Si₂₀C₁₄N₅ at 2.102 g/cm³", "family": "covalent amorphous films", "design": {"base": "B", "second": "N", "second_percent": 5, "third": "C", "third_percent": 14, "fourth": "Si", "fourth_percent": 20, "packing": 82}, "nominal_atomic_percent": {"B": 61.0, "C": 14.0, "N": 5.0, "Si": 20.0}, "method": "One cell of this glass, which learned potentials quenched from the melt and DFT then relaxed. One cell's values scatter about the glass's. Springs hindered gas molecules from forming while it was hot, and where there is Si they also hinder any O from bonding to C or H. The density is an input. So fast a quench leaves far more dangling bonds than a real film has, and the composition may really crystallise or unmix. VASP then calculated the cells in r²SCAN+rVV10 at one k-point, without spin. A cell counts as relaxed if no force is over 0.15 eV/Å. A learned potential proposes how the ions follow a strain or a field, and directions in which it slides are pinned. That can leave one cell's modulus a fifth too high. The moduli are Voigt's averages, an upper bound. Neighbours are counted within 0.4 Å of the sum of their covalent radii but not across four-membered rings, and their means are over the atoms other than hydrogen. The mean bond length averages each kind of bond's median, and leaves out bonds to hydrogen. The formation energy is from the elements' crystals and molecules, whose runs had their own cutoff and k-meshes, with no correction. The electrons' responses are plain r²SCAN's. The spectrum is of independent electrons on a finer mesh, with the empty bands raised by HSE06's shift. The index is at 633 nm, from ε∞ in a finite field, with that spectrum's dispersion. A defect's absorption can pull a cell's index below √ε∞.", "check_against_measurements": {"summary": "Against measurements on deposited films, at their measured densities, this method's mean error, and its root-mean-square error in a change, were: Young's modulus 15% high and 31% (9 cases, and 4 with no value); index 31% high and 76% (10 cases, and 7 with no value); dielectric constant κ 4% low and 23% (13 cases, and 1 with no value). Over amorphous materials of all sorts, they were 1% high and 2% for 50 bond lengths, and 1% high and 13% for 53 coordination numbers. The index did no better than predicting no change. No formation energy or thermal conductivity was compared.", "properties": {"Young's modulus": {"bar": "missed, with an error in a change of 31%, against a bar of 22% and 143% for predicting no change", "least_change_taken_as_resolved": "37%"}, "dielectric constant κ": {"bar": "missed, with an error in a change of 23%, against a bar of 15% and 40% for predicting no change", "least_change_taken_as_resolved": "27%"}, "mean bond length": {"bar": "missed, with an error in a change of 2.7% among films, against a bar of 2% and 22% for predicting no change", "least_change_taken_as_resolved": "4%"}, "mean coordination number": {"bar": "missed, with an error in a change of 13% (15% among films), against a bar of 10% and 69% for predicting no change", "least_change_taken_as_resolved": "17%"}}, "failed": {"refractive index": "an error in a change of 76%, against a bar of 3.5% and 18% for predicting no change"}}, "atoms_in_the_cell": {"B": 61, "C": 14, "N": 5, "Si": 20}, "density_g_per_cm3": 2.102, "youngs_modulus_gpa": 182.732, "mean_coordination": 4.42, "mean_bond_length_angstrom": 1.827, "formation_energy_ev_per_atom": 0.259, "pressure_gpa": -7.109, "bulk_modulus_gpa": 108.635, "shear_modulus_gpa": 74.912, "failures": [], "structure_from_the_learned_potential": {"cubic_cell_side_angstrom": 10.485, "positions_angstrom": {"B": [[7.893, 2.139, 5.64], [8.916, 4.346, 10.072], [4.021, 9.941, 10.249], [1.001, 9.546, 5.738], [8.299, 6.208, 3.874], [3.198, 8.997, 1.129], [6.855, 6.036, 6.922], [8.021, 4.017, 8.751], [5.181, 8.768, 5.564], [5.664, 2.132, 9.963], [2.776, 1.518, 8.41], [10.366, 10.262, 6.793], [1.254, 1.094, 1.208], [7.378, 2.573, 9.499], [1.094, 0.74, 9.921], [6.536, 7.635, 7.883], [6.531, 9.03, 6.696], [5.129, 6.477, 7.434], [7.154, 6.718, 5.077], [2.64, 0.075, 9.271], [4.982, 0.894, 5.58], [5.031, 8.282, 7.258], [0.692, 8.314, 4.656], [2.344, 10.381, 0.446], [1.799, 1.76, 2.796], [9.354, 4.387, 1.196], [3.801, 4.012, 8.347], [1.903, 3.771, 4.288], [4.285, 6.544, 10.256], [9.914, 2.96, 0.267], [4.074, 8.192, 10.302], [6.69, 10.322, 1.19], [5.23, 3.212, 4.067], [7.957, 3.52, 6.501], [6.604, 1.024, 8.917], [7.136, 10.111, 9.935], [7.678, 7.618, 6.522], [7.37, 1.49, 1.808], [2.894, 7.258, 0.618], [1.085, 4.938, 6.26], [4.034, 5.814, 8.605], [4.073, 1.695, 3.927], [5.162, 2.018, 2.679], [5.522, 0.347, 10.333], [6.778, 2.82, 0.706], [10.257, 8.37, 6.035], [2.006, 3.226, 10.344], [8.297, 0.986, 9.525], [1.197, 7.238, 3.357], [7.29, 8.421, 9.313], [3.276, 5.562, 1.013], [6.892, 8.434, 5.118], [3.527, 10.026, 3.728], [6.774, 8.693, 1.871], [8.41, 2.125, 0.434], [2.529, 7.766, 2.36], [8.326, 0.388, 0.737], [7.826, 5.307, 0.584], [9.982, 5.81, 4.229], [5.714, 1.498, 1.207], [2.91, 7.152, 9.313]], "C": [[1.494, 3.247, 3.006], [0.801, 2.254, 0.06], [2.666, 0.894, 3.809], [3.1, 2.824, 9.299], [6.522, 4.441, 1.087], [4.505, 3.175, 9.633], [2.002, 4.716, 0.413], [3.626, 8.836, 2.663], [2.24, 4.224, 5.602], [5.592, 7.498, 4.626], [4.606, 2.396, 5.236], [4.34, 10.027, 5.097], [9.261, 7.617, 6.962], [7.971, 4.778, 7.313]], "N": [[5.074, 4.705, 4.049], [0.758, 5.255, 7.71], [10.359, 5.354, 5.529], [0.566, 5.98, 3.151], [2.708, 1.613, 6.986]], "Si": [[9.178, 0.672, 5.534], [3.469, 8.892, 8.405], [7.394, 7.387, 0.471], [10.093, 0.026, 1.653], [0.804, 4.622, 1.952], [9.651, 5.78, 7.045], [7.304, 2.518, 3.651], [5.214, 5.867, 5.414], [9.072, 8.546, 8.574], [5.241, 7.774, 2.783], [7.967, 8.198, 3.418], [1.918, 5.418, 9.033], [4.925, 5.405, 2.448], [4.98, 4.715, 10.482], [10.031, 0.182, 8.712], [7.9, 4.658, 2.684], [9.844, 9.643, 3.814], [2.549, 0.402, 5.674], [3.447, 3.177, 6.491], [6.564, 0.632, 6.884]]}}, "structure_relaxed_by_dft": {"cubic_cell_side_angstrom": 10.485, "positions_angstrom": {"B": [[7.81, 2.142, 5.618], [8.891, 4.315, 10.038], [4.02, 9.939, 10.205], [0.909, 9.608, 5.642], [8.277, 6.167, 3.862], [3.146, 8.964, 1.11], [6.885, 6.082, 7.007], [8.006, 4.017, 8.708], [5.192, 8.76, 5.558], [5.644, 2.144, 9.942], [2.755, 1.495, 8.406], [10.322, 10.273, 6.779], [1.252, 1.065, 1.168], [7.35, 2.572, 9.474], [1.11, 0.711, 9.868], [6.599, 7.7, 7.904], [6.548, 9.065, 6.683], [5.206, 6.513, 7.487], [7.173, 6.743, 5.066], [2.646, 0.039, 9.24], [4.959, 0.875, 5.553], [5.074, 8.289, 7.294], [0.642, 8.286, 4.626], [2.321, 10.337, 0.419], [1.783, 1.704, 2.756], [9.272, 4.234, 1.19], [3.8, 4.011, 8.332], [1.902, 3.728, 4.278], [4.281, 6.533, 10.223], [9.97, 3.041, 0.165], [4.086, 8.191, 10.281], [6.703, 10.357, 1.205], [5.192, 3.22, 4.107], [7.917, 3.535, 6.469], [6.603, 1.024, 8.917], [7.155, 10.125, 9.957], [7.704, 7.611, 6.538], [7.355, 1.531, 1.788], [2.851, 7.268, 0.566], [1.102, 4.901, 6.229], [4.071, 5.818, 8.61], [4.004, 1.703, 3.917], [5.075, 1.967, 2.664], [5.517, 0.337, 10.339], [6.745, 2.847, 0.681], [10.253, 8.417, 6.078], [1.995, 3.212, 10.325], [8.312, 1.026, 9.524], [1.139, 7.232, 3.257], [7.27, 8.438, 9.371], [3.217, 5.573, 1.02], [6.898, 8.429, 5.144], [3.508, 9.981, 3.705], [6.812, 8.72, 1.904], [8.352, 2.197, 0.447], [2.452, 7.799, 2.293], [8.334, 0.453, 0.768], [7.825, 5.278, 0.579], [9.952, 5.76, 4.193], [5.693, 1.514, 1.191], [2.869, 7.122, 9.289]], "C": [[1.475, 3.196, 3.005], [0.792, 2.209, 0.001], [2.636, 0.86, 3.809], [3.065, 2.806, 9.289], [6.477, 4.446, 1.08], [4.479, 3.181, 9.604], [1.964, 4.682, 0.415], [3.633, 8.801, 2.658], [2.268, 4.2, 5.582], [5.606, 7.501, 4.6], [4.593, 2.386, 5.24], [4.309, 9.997, 5.092], [9.302, 7.597, 6.995], [7.992, 4.791, 7.293]], "N": [[5.036, 4.709, 4.036], [0.762, 5.213, 7.683], [10.369, 5.32, 5.489], [0.503, 5.945, 3.079], [2.692, 1.573, 6.978]], "Si": [[9.142, 0.692, 5.526], [3.463, 8.84, 8.39], [7.451, 7.397, 0.503], [10.08, 0.052, 1.658], [0.799, 4.557, 1.941], [9.671, 5.753, 7.001], [7.234, 2.536, 3.621], [5.139, 5.894, 5.392], [9.026, 8.536, 8.604], [5.245, 7.783, 2.763], [7.985, 8.125, 3.412], [1.917, 5.38, 9.006], [4.816, 5.454, 2.444], [4.914, 4.709, 0.034], [10.008, 0.176, 8.71], [7.792, 4.678, 2.671], [9.846, 9.675, 3.837], [2.511, 0.374, 5.654], [3.427, 3.151, 6.527], [6.576, 0.658, 6.874]]}}, "run_times": ["melt and quenches on learned NEPs in LAMMPS, and an anneal on PET-MAD-S 1.6, 6 runs (100 atoms): 3,535 to 5,579 s each on 4 vCPUs (AMD EPYC, Intel Xeon).", "r²SCAN+rVV10 relaxation in VASP, 6 runs (100 atoms): 476 to 1,364 s each on 16 vCPUs (AMD EPYC, Intel Xeon).", "r²SCAN response to a field in VASP, with no result, 2 runs: 42 to 3,054 s each on 16 vCPUs (AMD EPYC, Intel Xeon).", "r²SCAN+rVV10 elastic constants in VASP, 5 runs (100 atoms): 485 to 1,145 s each on 16 vCPUs (AMD EPYC, Intel Xeon).", "HSE06 levels in VASP, 4 runs (100 atoms): 92 to 257 s each on 16 vCPUs (AMD EPYC, Intel Xeon).", "r²SCAN optical spectrum in VASP, 4 runs (100 atoms): 318 to 451 s each on 16 vCPUs (AMD EPYC).", "r²SCAN response to a field in VASP, 2 runs (100 atoms): 1,029 to 1,574 s each on 16 vCPUs (AMD EPYC, Intel Xeon).", "r²SCAN response to a field in VASP (again, by damped steps, as the Born charges had missed their sum rule) (100 atoms): 3,950 s on 16 vCPUs (AMD EPYC).", "r²SCAN+rVV10 force constants in VASP, 2 runs (100 atoms): 477 to 557 s each on 16 vCPUs (AMD EPYC, Intel Xeon).", "r²SCAN+rVV10 elastic constants in VASP, with no result: 274 s on 16 vCPUs (Intel Xeon)."]}